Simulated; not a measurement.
{"formula": "Rb2NiCl6", "space_group": "Fm-3m", "property": "lattice thermal conductivity", "of": {"temperature_K": 600}, "method": {"name": "the phonons' Boltzmann equation with three-phonon, four-phonon and isotope scattering, and wave-like tunnelling between branches, on forces from r²SCAN+U+rVV10", "program": "The DFT code, phono3py 4.13 and FourPhonon 1.3, with our own scripts for the force constants", "known_error": "In our tests near 300 K, some in PBEsol, crystals that were too anharmonic for this method or had imaginary modes came out at 0.3 to 4 times the measured value."}, "notes": ["The crystal is taken as perfectly ordered, and any mixing of its elements on one kind of site, as in a solid solution, would usually lower the conductivity, and greatly if their masses differ widely.", "Wavevectors q are in the reciprocal axes of the conventional cell.", "The remaining notes are on the crystal's structure and ground state.", "In a compound of low-spin Fe, Co or Ni without moments, the gap in r²SCAN+U+rVV10 can be too wide as well as too narrow."], "caution": "Some of these results are doubtful; see the notes after them.", "values": {"conductivity_W_per_m_K": null}, "structure": {"cell": {"a": 9.663}, "sites": [["Rb", "8c", 0.25, 0.25, 0.25], ["Ni", "4a", 0, 0, 0], ["Cl", "24e", 0.2311, 0, 0]], "relaxed_in": "r²SCAN+U+rVV10 (U = 2.4 eV on Ni)", "starting_structure": "a calculated one from the Alexandria database"}, "ground_state": {"method": "r²SCAN+U+rVV10", "program": "dft", "energy_above_hull_meV_per_atom": 75, "magnetic_order": "none"}, "notes_on_the_results": {"notes": ["The conductivity isn't settled, since at 600 K the calculated widths of its phonons are on average 10.6% of their frequencies, and we trust this perturbation theory only up to 8%. Without four-phonon scattering, whose calculated rates are unsure once they are so high, the mean width would be 5.9%. The fitted force constants give no imaginary phonon.", "The solution itself came to 0.59 W/(m K), as a mean over directions. That and the figures below may be far off, and count as no values. In our tests, crystals that were too anharmonic mostly came out at 0.4 to 0.9 times their measured conductivities, but CuI at 4 times. The force constants were fitted to the forces in 56 randomly displaced supercells, with Born charges found by perturbation theory with r²SCAN+U.", "The heat capacity is 1.62 MJ/(m³ K). In displacements as large as classical thermal motion's, the cubic forces are 28% of the harmonic ones. The strongest bonds set that figure, which says little of a loosely held atom. Over all the modes, most of which carry little heat, the phonons' widths are on average 10.6% of their frequencies, and would be 5.9% without four-phonon scattering. Four-phonon collisions make 31% of the scattering of those that carry the heat.", "Half of the heat is carried by phonons below 40 cm⁻¹, and nine tenths below 67, in a spectrum that reaches 366 and whose widest gap runs from 255 to 300. Half is carried by free paths of over 5.5 nm, in modes that hold 1.8% of the heat capacity. Half is carried by phonons that are faster than 1.8 km/s, and half by those that live longer than 3.0 ps. These medians follow whichever modes still carry the heat, so more scattering can raise them.", "By frequency, in steps of 10 cm⁻¹ from zero, the shares of the heat are 4, 14, 12, 20, 25, 11, 5, 4 and 2%, with 3% above 90. By branch, counted from the lowest at each wavevector, the first 6 carry 28, 28, 31, 2, 3 and 2%, and the other 21 together 5%.", "These are the 8 modes with the largest shares of the heat on this mesh of 1,331 wavevectors, each with its number of equivalent wavevectors, its frequency, speed and lifetime, and their joint share: branch 3 at q = (1/11, 1/11, 1/11), ×8, 18 cm⁻¹, 3.3 km/s, 8.5 ps, 4.2%; branch 3 at q = (3/11, 1/11, 1/11), ×24, 33 cm⁻¹, 3.0 km/s, 4.2 ps, 3.7%; branch 3 at q = (2/11, 0, 0), ×6, 19 cm⁻¹, 3.0 km/s, 12 ps, 3.4%; branch 3 at q = (3/11, 3/11, 1/11), ×24, 43 cm⁻¹, 2.9 km/s, 3.4 ps, 2.4%; branch 3 at q = (2/11, 2/11, 0), ×12, 28 cm⁻¹, 3.0 km/s, 4.7 ps, 2.3%; branch 3 at q = (4/11, 2/11, 2/11), ×24, 48 cm⁻¹, 2.8 km/s, 3.4 ps, 2.2%; branch 3 at q = (4/11, 2/11, 0), ×24, 43 cm⁻¹, 2.7 km/s, 3.5 ps, 2.2%; branch 2 at q = (1/11, 1/11, 1/11), ×8, 9 cm⁻¹, 1.7 km/s, 16 ps, 2.0%. The modes nearest Γ also stand for the longer waves that the mesh misses, so their shares, and those of the lowest frequencies, depend on the mesh. The four-phonon rates are sampled at random, so the lifetime and share of a mode that is scattered mostly that way can be far off.", "It would be 44% higher without four-phonon scattering, the same with one isotope of each element, and 1% lower by relaxation times, which treat every collision as resisting the flow. Tunnelling between modes gives 25% of it, or 0.15 W/(m K), which is left out of the shares of the heat above. Our own correction for the longest sound waves, which phono3py's mesh samples poorly, gives 6% of the conductivity. In grains of 100 nm, whose walls scatter every phonon, it is 0.56 W/(m K), or 95% as much. That includes 0.15 W/(m K) of tunnelling, which was calculated again with the walls' scattering added to the modes' widths. Of the heat in those grains, tunnelling aside, half is carried below 41 cm⁻¹ and nine tenths below 69, and the lowest three branches carry 87%. Tunnelling isn't calculated again for the mean values without four-phonon scattering and with one isotope of each element, but is held at 0.15 W/(m K).", "By the fitted force constants, the lowest optical mode at Γ is 72 cm⁻¹, with 97% of its kinetic energy on Rb; and the lowest mode of the waves that double the cell, at L, is 39 cm⁻¹, moving the atoms mostly across the wavevector, with 50% of its kinetic energy on Cl, 36% on Rb and 14% on Ni. Under 40 cm⁻¹ the fit can be off by tens of cm⁻¹, and can hide a weak instability. A mode can be low because its atoms are heavy, so these shares needn't show which atom is held most loosely.", "At 600 K its phonons are strongly damped. Heat then also shifts their frequencies, which is left out, and can change the value by a third or more.", "A separate calculation of its harmonic spectrum, by frozen waves, found no imaginary mode at its own wavevectors."]}, "run_times": {"this_property": ["Drawing of randomly displaced supercells: 1 s on 4 vCPUs (Intel Xeon).", "r²SCAN+U+rVV10 single point, 56 runs: from 6 s (45 atoms, 6 k-points) to 38 s (45 atoms, 12 k-points) on 16 vCPUs, summing to 15 min.", "r²SCAN+U+rVV10 single point, 4 runs (27 atoms, 9 k-points): 21 to 28 s each on 4 vCPUs (Intel Xeon), summing to 98 s.", "r²SCAN+U DFPT permittivity and Born charges with their ground state (9 atoms, 6×6×6 k-mesh, further k-points of its own for the field's response): 16 s on 16 vCPUs (Intel Xeon).", "phono3py and FourPhonon, phonon Boltzmann transport with three-phonon scattering and randomly sampled four-phonon processes, after a fit of force constants to given forces (9 atoms, 1,331 three-phonon q-points): 56 s on 16 vCPUs (AMD EPYC).", "Together these used 4.3 vCPU-hours."]}}